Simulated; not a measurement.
{"formula": "Ba3SiO5", "space_group": "I4/mcm", "property": "spin–orbit splittings at the band edges", "method": {"name": "r²SCAN with spin–orbit coupling", "program": "dft", "known_error": "In our tests on 11 semiconductors with no atom heavier than tellurium, r²SCAN's split-off energies were typically 5% under the measured ones (in Carrier and Wei, arXiv:cond-mat/0403409), while its gaps are usually too narrow, and its spin splittings have had only one test against measurement (Sakano et al., arXiv:1205.3005)."}, "notes": ["The bands, and so the gap, were made self-consistent with spin–orbit coupling, with no atom moved.", "The crystal has an inversion, which with time reversal keeps every level twofold, so no band's spins are split.", "Coordinates of k are in the reciprocal axes of the conventional cell.", "The remaining notes are on the crystal's structure and ground state.", "The gap in r²SCAN is typically 20 to 30% too narrow, by our tests."], "structure": {"cell": {"a": 7.299, "c": 11.274}, "sites": [["Ba", "4a", 0, 0, 0.25], ["Ba", "8h", 0.1825, 0.6825, 0], ["Si", "4b", 0, 0.5, 0.25], ["O", "4c", 0, 0, 0], ["O", "16l", 0.1272, 0.6272, 0.3373]], "relaxed_in": "r²SCAN", "starting_structure": "a measured one from the Crystallography Open Database"}, "values": {"r²SCAN_gap_without_the_coupling_eV": 4.01, "r²SCAN_gap_with_the_coupling_eV": 3.98, "valence_top_at": "Γ", "conduction_bottom_at": "zone-boundary point k = (0, 0, 1)", "valence_spin_splitting_meV": 0, "valence_spin_splitting_coefficient_α_eV_Å": 0, "conduction_spin_splitting_meV": 0, "conduction_spin_splitting_coefficient_α_eV_Å": 0}, "ground_state": {"method": "r²SCAN", "program": "dft", "energy_above_hull_meV_per_atom": 0, "magnetic_order": "none"}, "notes_on_the_results": {"notes": ["Without the coupling, the valence edge at Γ has three levels within 224 meV. With it, the second pair of levels there lies 53 meV lower than the first, and the third 254 meV lower. The closest fit to one threefold level has a split-off energy of 82 meV. That doesn't count as a value, since unrelated levels can fit an energy so far under their spread by chance.", "Without the coupling, the conduction edge isn't a threefold level that lies clear of the other bands, so it gets no split-off energy."]}, "run_times": {"this_property": ["r²SCAN+SOC single point with band energies (18 atoms, 32 k-points, with a search for the band edges): 3.0 min on 16 vCPUs (AMD EPYC)."]}}